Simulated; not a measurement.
{"formula": "ZnS", "space_group": "P3m1", "property": "orbital make-up of the electronic states", "method": {"name": "r²SCAN, with Löwdin's projections of the states", "program": "our DFT code", "known_error": "In our tests on 61 crystals, our DFT code and VASP agreed within 0.05 eV on a centre and 1 point on a share nine times in ten, but another choice of orbitals often changes a share by 10 to 60% of itself, and typically moves a centre by 0.1 eV, or by 0.3 for an early metal's d and 0.7 for a metal's p."}, "notes": ["Our DFT code projects the states on free atoms' orbitals, made orthogonal by Löwdin's method, and our own script averages over energy, so counts and shares are approximate.", "A shell's centre is the mean energy of the middle 80% of its filled states, over all its element's atoms, and its marks are the means around their 10% and 90% points. Its count includes its share of the bonds, so a formally empty shell has one too.", "In our tests against measurement (in arXiv:1505.05245 and arXiv:2007.11150), r²SCAN put the d states of Zn and Cd 1.6 to 3.2 eV too high.", "Energies are from the valence-band top, and states are counted down to −17 eV. A shell may have gaps between its marks, so its centre is a mean and needn't be a level. Weight in a distant band can pull a mark far out, and the centre too.", "The shares of the highest filled and the lowest empty state are means over any states that are degenerate with them. Those within 0.3 eV can differ, since a flatter band nearby can outweigh that state.", "The remaining notes are on the crystal's structure and ground state.", "The gap in r²SCAN is typically 20 to 30% too narrow, by our tests."], "caution": "Some of these results are doubtful; see the notes after them.", "structure": {"cell": {"a": 3.81, "c": 56.043}, "sites": [["Zn", "1a", 0, 0, 0], ["Zn", "1a", 0, 0, 0.1112], ["Zn", "1a", 0, 0, 0.2778], ["Zn", "1a", 0, 0, 0.389], ["Zn", "1a", 0, 0, 0.5555], ["Zn", "1a", 0, 0, 0.7778], ["Zn", "1b", "1/3", "2/3", 0.0556], ["Zn", "1b", "1/3", "2/3", 0.2222], ["Zn", "1b", "1/3", "2/3", 0.4445], ["Zn", "1b", "1/3", "2/3", 0.611], ["Zn", "1b", "1/3", "2/3", 0.7223], ["Zn", "1b", "1/3", "2/3", 0.8889], ["Zn", "1c", "2/3", "1/3", 0.1667], ["Zn", "1c", "2/3", "1/3", 0.3334], ["Zn", "1c", "2/3", "1/3", 0.5], ["Zn", "1c", "2/3", "1/3", 0.6667], ["Zn", "1c", "2/3", "1/3", 0.8333], ["Zn", "1c", "2/3", "1/3", 0.9445], ["S", "1a", 0, 0, 0.0696], ["S", "1a", 0, 0, 0.2361], ["S", "1a", 0, 0, 0.3473], ["S", "1a", 0, 0, 0.5139], ["S", "1a", 0, 0, 0.7361], ["S", "1a", 0, 0, 0.9584], ["S", "1b", "1/3", "2/3", 0.0139], ["S", "1b", "1/3", "2/3", 0.1806], ["S", "1b", "1/3", "2/3", 0.4029], ["S", "1b", "1/3", "2/3", 0.5694], ["S", "1b", "1/3", "2/3", 0.6806], ["S", "1b", "1/3", "2/3", 0.8472], ["S", "1c", "2/3", "1/3", 0.1251], ["S", "1c", "2/3", "1/3", 0.2917], ["S", "1c", "2/3", "1/3", 0.4584], ["S", "1c", "2/3", "1/3", 0.6249], ["S", "1c", "2/3", "1/3", 0.7917], ["S", "1c", "2/3", "1/3", 0.9029]], "relaxed_in": "r²SCAN", "starting_structure": "a calculated one from the Materials Project"}, "values": {"filled_shells": {"Zn 3d": {"electrons_per_atom": 10.0, "centre_eV": -6.13, "lower_mark_eV": -6.5, "upper_mark_eV": -5.2}, "S 3p": {"electrons_per_atom": 5.2, "centre_eV": -2.62, "lower_mark_eV": -5.8, "upper_mark_eV": -0.8}}, "shares_within_0.3_eV_of_the_valence_band_top_percent": {"S 3p": 88, "Zn 3d": 10, "the rest": 2}, "shares_within_0.3_eV_of_the_conduction_band_bottom_percent": {"S 3p": 5, "the rest": 95}, "shares_of_the_highest_filled_state_percent": {"S 3p": 89, "Zn 3d": 10, "the rest": 1}, "shares_of_the_lowest_empty_state_percent": {"the rest": 100}}, "ground_state": {"method": "r²SCAN", "program": "our DFT code", "energy_above_hull_meV_per_atom": 0, "magnetic_order": "none"}, "notes_on_the_results": {"notes": ["The rest of the states lies in shells that aren't named, such as most elements' outer s, or in no orbital, as between the atoms. At the conduction-band bottom it is so large that the named shells are a poor description. Most metals' empty p shells aren't projected on, so their neighbours' counts and shares take in part of that weight."]}, "run_times": {"this_property": ["Our DFT code, r²SCAN single point with density of states (36 atoms, 192 k-points, 867-point k-mesh for the density of states): 3.5 min on 16 vCPUs (AMD EPYC)."]}}